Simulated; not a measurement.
{"formula": "NaFeO2", "space_group": "R-3m", "property": "orbital make-up of the electronic states", "method": {"name": "r²SCAN+U (U = 2.5 eV on Fe), with Löwdin's projections of the states", "program": "our DFT code", "known_error": "In our tests on eleven compounds of Cr to Ni, VASP's U, which acts on other orbitals than our DFT code's, gave the d states 1 to 9 points more of the valence edge, in one made the lowest empty state another band's, and moved the d states' centre up by up to 0.4 eV and the anion's p down by up to 0.6 in the five where those were compared, while another choice of orbitals often changes a share by 10 to 60% of itself."}, "notes": ["Our DFT code projects the states on free atoms' orbitals, made orthogonal by Löwdin's method, and our own script averages over energy, so counts and shares are approximate.", "A shell's centre is the mean energy of the middle 80% of its filled states, over all its element's atoms, and its marks are the means around their 10% and 90% points. Its count includes its share of the bonds, so a formally empty shell has one too.", "What a shell has below the lowest energy that is counted, as in the 2s bands of N, O and F, is left out, so its count can be short.", "Energies are from the valence-band top, and states are counted down to −12 eV. A shell may have gaps between its marks, so its centre is a mean and needn't be a level. Weight in a distant band can pull a mark far out, and the centre too.", "The U lowers the filled states of the shell that it acts on and raises the empty ones, so these figures depend on its size.", "The shares of the highest filled and the lowest empty state are means over any states that are degenerate with them. Those within 0.3 eV can differ, since a flatter band nearby can outweigh that state.", "The rest of the states lies in shells that aren't named, such as most elements' outer s, or in no orbital, as between the atoms. Most metals' empty p shells aren't projected on, so their neighbours' counts and shares take in part of that weight.", "The remaining notes are on the crystal's structure and ground state.", "In our tests on oxides, the gap in r²SCAN with a U missed measured ones by 0.5 eV on average, and was about as often too wide as too narrow.", "r²SCAN+U can choose the wrong magnetic order, or give one to a crystal that really has none."], "values": {"filled_shells": {"Fe 3d": {"electrons_per_atom": 5.7, "centre_eV": -5.8, "lower_mark_eV": -7.2, "upper_mark_eV": -2.1}, "O 2p": {"electrons_per_atom": 5.2, "centre_eV": -2.61, "lower_mark_eV": -5.0, "upper_mark_eV": -0.7}}, "shares_within_0.3_eV_of_the_valence_band_top_percent": {"O 2p": 81, "Fe 3d": 17, "the rest": 2}, "shares_within_0.3_eV_of_the_conduction_band_bottom_percent": {"Fe 3d": 93, "O 2p": 5, "the rest": 3}, "shares_of_the_highest_filled_state_percent": {"O 2p": 82, "Fe 3d": 17, "the rest": 1}, "shares_of_the_lowest_empty_state_percent": {"Fe 3d": 93, "O 2p": 4, "the rest": 3}}, "structure": {"cell": {"a": 3.029, "c": 16.04}, "sites": [["Na", "3a", 0, 0, 0], ["Fe", "3b", 0, 0, 0.5], ["O", "6c", 0, 0, 0.2344]], "relaxed_in": "r²SCAN+U (U = 2.5 eV on Fe)", "starting_structure": "a calculated one from the Materials Project"}, "ground_state": {"method": "r²SCAN+U", "program": "our DFT code", "energy_above_hull_meV_per_atom": 0, "magnetic_order": "antiferromagnetic"}, "run_times": {"this_property": ["Our DFT code, r²SCAN+U single point with density of states (8 atoms, 10×10×10 k-mesh, 21×21×21 k-mesh for the density of states, spin-polarised): 25 s on 16 vCPUs (AMD EPYC)."]}}